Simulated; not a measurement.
{"formula": "CdSnVF6", "space_group": "P-31c", "property": "magnetic ordering temperature, exchange couplings and magnons", "method": {"name": "r²SCAN+U (U = 1 eV on V) fit to collinear orders' energies, with a classical Monte Carlo", "program": "The DFT code and UppASD 6.0.2", "known_error": "On oxides and fluorides with a U it was mostly too low, and came within a quarter of the measured ordering temperature for 7 of 9 in our first test but only 1 of 11 in a second, where it gave 0.1 to 2 times the measured one, and it was far too high for a ferromagnetic iodide."}, "notes": ["These values belong to the calculated collinear order, which may well not be the real one, and another order would have others.", "The couplings are from the energies of collinear orders, with the relaxed crystal held. 10 runs were made, in cells of up to 36 atoms. The k-meshes have 16 to 48 points.", "The Curie–Weiss temperature is much rougher than an ordering temperature, and can have the wrong sign where couplings compete.", "A coupling's neighbours are the number of such pairs that an atom of its first site has, on average.", "With the same couplings, quantum spins S would have mean-field and Curie–Weiss temperatures (S + 1)/S times as large as these classical ones.", "With a U the couplings and magnons may still be too strong. Classical spins order too low, which can hide that in the temperature.", "The values leave out spin–orbit coupling.", "The remaining notes are on the crystal's structure and ground state.", "In our tests on five chlorides and bromides, the gap in r²SCAN with a U was up to 1.5 eV too narrow. We have tested no fluoride, whose gap may be several eV too narrow.", "r²SCAN+U can choose the wrong magnetic order, or give one to a crystal that really has none."], "caution": "The crystal's structure or ground state is in some doubt; see the notes after the results.", "structure": {"cell": {"a": 5.711, "c": 9.774}, "sites": [["Cd", "2c", "1/3", "2/3", 0.25], ["Sn", "2b", 0, 0, 0], ["V", "2d", "2/3", "1/3", 0.25], ["F", "12i", 0.0193, 0.3606, 0.6361]], "relaxed_in": "r²SCAN+U (U = 1 eV on V)", "starting_structure": "a calculated one from the Alexandria database"}, "values": {"curie_temperature_K": 1.8, "mean_field_temperature_K": 2.2, "curie_weiss_temperature_K": 2.2, "model_keeps_the_order": true, "magnon_bandwidth_meV": 0.54, "spin_wave_stiffness_meV_Å2": 2.6, "exchange_stiffness_pJ_per_m": 0.02, "mean_spins_with_what_they_induce_μB": {"V": 3.0}, "chief_couplings": [{"pair": "V–V", "distance_Å": 5.71, "neighbours": 6, "J_meV": 0.05}, {"pair": "V–V", "distance_Å": 5.89, "neighbours": 6, "J_meV": 0.01}, {"pair": "V–V", "distance_Å": 8.21, "neighbours": 6, "J_meV": 0.03}]}, "ground_state": {"method": "r²SCAN+U", "program": "dft", "energy_above_hull_meV_per_atom": 100, "magnetic_order": "ferromagnetic", "kind_of_order_is_decided_in_this_method": false}, "notes_on_the_results": {"notes": ["They are fitted to E = −Σ J e·e over pairs of unit vectors, so a positive J favours parallel spins. There are 3 couplings, out to 8.2 Å, which take in those of longer bonds. The fit misses the energies by 0.00 meV per spin, where those energies span 0.41 meV per spin.", "All of one atom's couplings add up to: V +0.56 meV.", "In the model this order is stable against every small turn, so no spiral, canting or other order lies lower.", "The magnons are from linear spin-wave theory without anisotropy. Their stiffness is the geometric mean of three principal values that run from 1.9 to 3.1 meV Å².", "The remaining notes are on the crystal's structure and ground state.", "The magnetic order is undecided, since the lowest states are too close to rank with confidence."]}, "run_times": {"this_property": ["r²SCAN+U single point, 2 runs (18 atoms, 48 k-points, spin-polarised): 28 to 39 s each on 4 vCPUs (Intel Xeon).", "r²SCAN+U single point, 8 runs (36 atoms, spin-polarised): from 17 s (16 k-points) to 27 s (32 k-points) on 16 vCPUs (Intel Xeon), summing to 2.9 min.", "UppASD, classical Heisenberg Monte Carlo temperature scan with the model's ground state and spin waves (2 spins and 18 couplings per cell, supercells of some thousands of spins): 20 s on 16 vCPUs (AMD EPYC).", "Together these used 55 vCPU-minutes."]}}